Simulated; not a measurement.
{"formula": "Sr2Pd3Si5", "space_group": "Ibam", "property": "plasma frequency and Fermi velocity", "method": {"name": "r²SCAN", "program": "The DFT code and BoltzTraP2 26.3.1", "known_error": "In our tests on 28 metals, its plasma frequencies missed the measured ones by 13% in the median and were mostly too high, most of all in the magnets Fe and FeSn, at 1.7 and 2.6 times the measured."}, "notes": ["BoltzTraP2 interpolated the bands from 1976 irreducible k-points. The sums over the Fermi surface are at 300 K, without spin–orbit coupling. The plasma frequency is Drude's, unscreened. All electrons are taken to have one mean free path λ, which isn't calculated. Correlations that make electrons heavier are left out."], "values": {"plasma_frequency_eV": 3.43, "rms_fermi_velocity_1e5_m_per_s": 5.0, "resistivity_times_mean_free_path_1e-16_ohm_m2": 22.3, "lowest_plasma_frequency_eV": 2.91, "highest_plasma_frequency_eV": 3.68, "resistivity_times_mean_free_path_along_best_axis_1e-16_ohm_m2": 19.3, "resistivity_times_mean_free_path_along_worst_axis_1e-16_ohm_m2": 29.1}, "structure": {"cell": {"a": 10.188, "b": 12.058, "c": 5.945}, "sites": [["Sr", "8j", 0.2369, 0.3722, 0], ["Pd", "4a", 0, 0, 0.25], ["Pd", "8j", 0.1116, 0.6353, 0], ["Si", "4b", 0.5, 0, 0.25], ["Si", "8g", 0, 0.2294, 0.25], ["Si", "8j", 0.1428, 0.1159, 0]], "relaxed_in": "r²SCAN", "starting_structure": "a calculated one from the Alexandria database"}, "ground_state": {"method": "r²SCAN", "program": "dft", "energy_above_hull_meV_per_atom": 0, "magnetic_order": "none"}, "notes_on_the_results": {"notes": ["The plasma frequency is 3.68 eV along c, 3.65 along b and 2.91 along a, with a root mean square of 3.43. On their own k-mesh, these sums have 0.33 states per eV and atom at the Fermi level.", "The resistivity times λ is 19.3 × 10⁻¹⁶ Ω m² along c, 20.7 along b and 29.1 along a, with a harmonic mean of 22.3."]}, "run_times": {"this_property": ["r²SCAN single point with band energies, 11 runs (20 atoms, 144 k-points): from 14 s (bands at 51 k-points) to 58 s (bands at 659 k-points) on 16 vCPUs (AMD EPYC), summing to 8.0 min.", "BoltzTraP2, band interpolation and Boltzmann transport, 5 runs (20 atoms, 8 bands): from 3 s (51 irreducible k-points) to 19 s (1,976 irreducible k-points) on 4 vCPUs, summing to 34 s.", "Together these used 2.2 vCPU-hours."]}}